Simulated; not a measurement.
{"formula": "Y2IrPt3Si4", "space_group": "P-4m2", "property": "plasma frequency and Fermi velocity", "method": {"name": "r²SCAN", "program": "The DFT code and BoltzTraP2 26.3.1", "known_error": "In our tests on 28 metals, its plasma frequencies missed the measured ones by 13% in the median and were mostly too high, most of all in the magnets Fe and FeSn, at 1.7 and 2.6 times the measured."}, "notes": ["BoltzTraP2 interpolated the bands from 765 irreducible k-points. The sums over the Fermi surface are at 300 K, without spin–orbit coupling. The plasma frequency is Drude's, unscreened. All electrons are taken to have one mean free path λ, which isn't calculated. Correlations that make electrons heavier are left out."], "structure": {"cell": {"a": 4.085, "c": 10.099}, "sites": [["Y", "2g", 0, 0.5, 0.2511], ["Ir", "1a", 0, 0, 0], ["Pt", "1b", 0.5, 0.5, 0], ["Pt", "2g", 0, 0.5, 0.6279], ["Si", "1c", 0.5, 0.5, 0.5], ["Si", "1d", 0, 0, 0.5], ["Si", "2g", 0, 0.5, 0.8648]], "relaxed_in": "r²SCAN", "starting_structure": "a calculated one from the Alexandria database"}, "values": {"plasma_frequency_eV": 4.56, "rms_fermi_velocity_1e5_m_per_s": 6.15, "resistivity_times_mean_free_path_1e-16_ohm_m2": 15.0, "lowest_plasma_frequency_eV": 3.94, "highest_plasma_frequency_eV": 4.84, "resistivity_times_mean_free_path_along_best_axis_1e-16_ohm_m2": 13.1, "resistivity_times_mean_free_path_along_worst_axis_1e-16_ohm_m2": 21.0}, "ground_state": {"method": "r²SCAN", "program": "dft", "energy_above_hull_meV_per_atom": 10, "magnetic_order": "none"}, "notes_on_the_results": {"notes": ["The plasma frequency is 4.84 eV in the ab plane and 3.94 along c, with a root mean square of 4.56. On their own k-mesh, these sums have 0.35 states per eV and atom at the Fermi level.", "The resistivity times λ is 13.1 × 10⁻¹⁶ Ω m² in the ab plane and 21.0 along c, with a harmonic mean of 15.0."]}, "run_times": {"this_property": ["r²SCAN single point with band energies (10 atoms, 256 k-points, bands at 56 k-points): 21 s on 4 vCPUs (AMD EPYC).", "r²SCAN single point with band energies, 6 runs (10 atoms, 256 k-points): from 12 s (bands at 135 k-points) to 27 s (bands at 320 k-points) on 16 vCPUs (AMD EPYC), summing to 2.0 min.", "BoltzTraP2, band interpolation and Boltzmann transport, 4 runs (10 atoms, 5 bands): from 5 s (56 irreducible k-points) to 8 s (765 irreducible k-points) on 4 vCPUs (Intel Xeon), summing to 25 s.", "Together these used 35 vCPU-minutes."]}}